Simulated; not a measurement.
{"formula": "BaYb2O4", "space_group": "Pnma", "property": "effective masses", "method": {"name": "r²SCAN without spin–orbit coupling or phonons, as the bare bands' conductivity masses, averaged over each edge's carriers at 300 K", "program": "The DFT code and BoltzTraP2 26.3.1"}, "notes": ["A carrier's mass is the harmonic mean over directions.", "The distance to the next band is the least at one k-point, among the states within 0.1 eV of the edge.", "A density-of-states mass is that of one band with both spins which would hold as many carriers.", "Spin–orbit coupling on its heavy atoms can change the masses markedly.", "The moments are held in their order, which a real crystal may have lost at 300 K. Another order, even of nearly the same energy, can halve or double a heavy mass.", "Values are capped at 50 mₑ. A heavier mass is only rough, and the interpolation's noise can make it far too light.", "Coordinates of k are in the reciprocal axes of the conventional cell.", "The remaining notes are on the crystal's structure and ground state.", "r²SCAN binds trivalent Yb too weakly, by about 0.6 eV for each Yb atom beyond its usual error, and divalent YbCl₂ by 0.4, in our tests against measurement. It also puts Yb's filled 4f levels too high, which narrows the gap of a compound of divalent Yb or closes it.", "The ground state's band edges weren't searched for again with spin–orbit coupling, so its gap with that may be too wide. The ground state's two gaps alone don't show whether spin–orbit coupling has inverted the bands.", "Beside the open 4f shell of trivalent Ce, Eu or Yb, the gap in r²SCAN usually opens at the 4f levels, and was 4 to 8 times too narrow in our tests on five oxides.", "With spin–orbit coupling a gap in r²SCAN is usually too narrow, unless the bands are inverted, so it needn't be nearer the real one than the gap without.", "r²SCAN can choose the wrong magnetic order, or give one to a crystal that really has none."], "caution": "Some of these results are doubtful; see the notes after them.", "values": {"electron_mass_mₑ": 34, "electron_masses_by_direction_mₑ": {"along b": 19, "along a": "over 50", "along c": "over 50"}, "electron_density_of_states_mass_mₑ": 15, "effective_density_of_conduction_states_at_300_K_per_cm3": 1.5e+21, "conduction_bottom_at": "near k = (0, 0.43, 0)", "distance_to_the_next_conduction_band_of_its_spin_eV": 0.0, "distance_to_the_conduction_bottom_of_the_other_spin_eV": 2.5, "hole_mass_mₑ": 2.6, "hole_masses_by_direction_mₑ": {"along b": 1.4, "along c": 3.6, "along a": 6.4}, "hole_density_of_states_mass_mₑ": 1.6, "effective_density_of_valence_states_at_300_K_per_cm3": 5.1e+19, "valence_top_at": "Γ", "distance_to_the_next_valence_band_of_its_spin_eV": 0.0, "distance_to_the_valence_top_of_the_other_spin_eV": 0.51}, "structure": {"cell": {"a": 10.287, "b": 3.401, "c": 11.982}, "sites": [["Ba", "4c", 0.2464, 0.25, 0.15], ["Yb", "4c", 0.0787, 0.25, 0.8921], ["Yb", "4c", 0.0723, 0.25, 0.389], ["O", "4c", 0.0692, 0.25, 0.5734], ["O", "4c", 0.2919, 0.25, 0.8424], ["O", "4c", 0.3862, 0.25, 0.5167], ["O", "4c", 0.4789, 0.25, 0.283]], "relaxed_in": "r²SCAN", "starting_structure": "a calculated one from the Materials Project"}, "ground_state": {"method": "r²SCAN", "program": "dft", "energy_above_hull_meV_per_atom": 0, "magnetic_order": "ferromagnetic", "kind_of_order_is_decided_in_this_method": false}, "notes_on_the_results": {"notes": ["Electrons, whose edge lies at a point near k = (0, 0.43, 0): 19.3 mₑ along b, 53 along a and 55 along c, with a harmonic mean of 33.7. Their density-of-states mass, that of one band with both spins which would hold as many carriers as all their valleys do, is 15.2 mₑ. At the edge's own wavevector, the next band of its spin lies 0.02 eV higher. Among the states within 0.1 eV of the edge, that vertical distance falls to zero. The other spin's edge lies about 2.50 eV higher.", "The gap of these bands, 0.48 eV, is well under HSE06's, 4.54, so their edges may be other states than the real ones, or have other shapes.", "The remaining notes are on the crystal's structure and ground state.", "Learned potentials relaxed some other structures of this formula and put them higher, and DFT didn't calculate them, so one may still be lower.", "The magnetic order is undecided, since the lowest states are too close to rank with confidence."], "on_the_method": {"known_error": "We have no test on magnets or on bands as narrow as its electrons', whose masses depend strongly on the functional, and whose real carriers often hop as small polarons."}}, "run_times": {"this_property": ["r²SCAN single point with band energies, 8 runs (28 atoms, 96 k-points, spin-polarised): from 38 s (bands at 1 k-point) to 2.3 min (bands at 160 k-points) on 16 vCPUs (AMD EPYC), summing to 13 min.", "BoltzTraP2, band interpolation and Boltzmann transport (28 atoms, 20 bands, 220 irreducible k-points): 5 s on 4 vCPUs (Intel Xeon).", "Together these used 3.6 vCPU-hours."]}}